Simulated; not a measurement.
{"formula": "Ba2RuAgN", "space_group": "P4/mmm", "property": "Mössbauer parameters", "of": {"nucleus": "99Ru"}, "method": {"name": "r²SCAN+rVV10", "program": "dft", "known_error": "In our tests its isomer shifts missed 11 measured ones by 0.06 mm/s on average, of a range of 1.9."}, "notes": ["The parameters are for atoms at rest. Velocities are for the γ ray of 89.4 keV. The coupling is eQVzz, for the excited level's tabulated quadrupole moment Q of +231 mb (Stone, IAEA, INDC(NDS)-0833, 2021).", "The isomer shift is against Ru metal, from the density at the nucleus by a straight line that is fitted to the measured shifts of 11 sites. Four of those are complex ions, which we calculated in salts of our own choice. We haven't compared this nucleus's calculated couplings with measured ones."], "structure": {"cell": {"a": 5.741, "c": 3.784}, "sites": [["Ba", "2e", 0, 0.5, 0.5], ["Ru", "1a", 0, 0, 0], ["Ag", "1c", 0.5, 0.5, 0], ["N", "1b", 0, 0, 0.5]], "relaxed_in": "r²SCAN+rVV10", "starting_structure": "a calculated one from the Alexandria database"}, "values": {"sites": {"Ru": {"isomer_shift_mm_per_s": 0.08, "quadrupole_coupling_mm_per_s": -1.77, "Vzz_1e21_V_per_m2": -22.9, "asymmetry": 0, "Vzz_axis": "along c (towards a neighbouring N)"}}}, "ground_state": {"method": "r²SCAN+rVV10", "program": "dft", "energy_above_hull_meV_per_atom": 50, "magnetic_order": "none"}, "notes_on_the_results": {"notes": ["By Löwdin's projections, Ru's d orbitals hold 7.15 electrons, and dxy + dx²−y² − (dxz + dyz)/2 − dz² is +0.99, with z along the axis of Vzz. These counts move charge from anions to cations, so they compare only between sites with like neighbours, and to about 0.03 electron. A positive imbalance makes Vzz more positive, but uneven p orbitals, which aren't counted, often outweigh it."]}, "run_times": {"this_property": ["r²SCAN+rVV10 single point with electric field gradients (5 atoms, 2,940 k-points): 14 s on 16 vCPUs (AMD EPYC).", "r²SCAN+rVV10 single point with electric field gradients (5 atoms, 1,536 k-points): 16 s on 4 vCPUs (AMD EPYC).", "r²SCAN+rVV10 single point (5 atoms, 648 k-points): 13 s on 4 vCPUs (AMD EPYC).", "Together these used 5.7 vCPU-minutes."]}}